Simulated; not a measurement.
{"formula": "Li2AgPbCl6", "space_group": "C2/c", "property": "orbital make-up of the electronic states", "method": {"name": "r²SCAN+rVV10, with Löwdin's projections of the states", "program": "our DFT code", "known_error": "In our tests on 61 crystals, our DFT code and VASP agreed within 0.05 eV on a centre and 1 point on a share nine times in ten, but another choice of orbitals often changes a share by 10 to 60% of itself, and typically moves a centre by 0.1 eV, or by 0.3 for an early metal's d and 0.7 for a metal's p."}, "notes": ["Our DFT code projects the states on free atoms' orbitals, made orthogonal by Löwdin's method, and our own script averages over energy, so counts and shares are approximate.", "A shell's centre is the mean energy of the middle 80% of its filled states, over all its element's atoms, and its marks are the means around their 10% and 90% points. Its count includes its share of the bonds, so a formally empty shell has one too.", "Energies are from the valence-band top, and states are counted down to −12 eV, or −17 for Pb 6s, Pb 6p and Cl 3p. A shell may have gaps between its marks, so its centre is a mean and needn't be a level. Weight in a distant band can pull a mark far out, and the centre too.", "The shares of the highest filled and the lowest empty state are means over any states that are degenerate with them. Those within 0.3 eV can differ, since a flatter band nearby can outweigh that state.", "The rest of the states lies in shells that aren't named, such as most elements' outer s, or in no orbital, as between the atoms. Most metals' empty p shells aren't projected on, so their neighbours' counts and shares take in part of that weight.", "These states are calculated without spin–orbit coupling, which would split Pb 6p.", "The remaining notes are on the crystal's structure and ground state.", "Without a U, the gap in r²SCAN+rVV10 of a compound with moments on an open d shell can be several times too narrow.", "r²SCAN+rVV10 can choose the wrong magnetic order, or give one to a crystal that really has none."], "values": {"filled_shells": {"Ag 4d": {"electrons_per_atom": 9.5, "centre_eV": -3.18, "lower_mark_eV": -4.5, "upper_mark_eV": -1.2}, "Pb 6s": {"electrons_per_atom": 2.0, "centre_eV": -6.03, "lower_mark_eV": -7.1, "upper_mark_eV": -0.7}, "Pb 6p": {"electrons_per_atom": 1.2, "centre_eV": null, "lower_mark_eV": null, "upper_mark_eV": -1.8}, "Cl 3p": {"electrons_per_atom": 5.6, "centre_eV": -1.99, "lower_mark_eV": -3.7, "upper_mark_eV": -0.9}}, "shares_within_0.3_eV_of_the_valence_band_top_percent": {"Cl 3p": 70, "Ag 4d": 27, "the rest": 2}, "shares_within_0.3_eV_of_the_conduction_band_bottom_percent": {"Cl 3p": 62, "Ag 4d": 35, "the rest": 3}, "shares_of_the_highest_filled_state_percent": {"Cl 3p": 72, "Ag 4d": 26, "the rest": 2}, "shares_of_the_lowest_empty_state_percent": {"Cl 3p": 60, "Ag 4d": 36, "the rest": 3}}, "structure": {"cell": {"a": 13.234, "b": 10.608, "c": 6.848, "beta": 106.59}, "sites": [["Li", "8f", 0.2155, 0.0994, 0.2687], ["Ag", "4e", 0, 0.3566, 0.25], ["Pb", "4e", 0, 0.8366, 0.25], ["Cl", "8f", 0.101, 0.38, 0.6048], ["Cl", "8f", 0.1295, 0.0423, 0.5056], ["Cl", "8f", 0.1501, 0.2929, 0.1197]], "relaxed_in": "r²SCAN+rVV10", "starting_structure": "a calculated one from the Alexandria database"}, "ground_state": {"method": "r²SCAN+rVV10", "program": "our DFT code", "energy_above_hull_meV_per_atom": 43, "magnetic_order": "antiferromagnetic"}, "notes_on_the_results": {"notes": ["Part of Pb 6p lies far down, among the s bands, which pull its lower mark down to −14.3 eV, and can pull its centre too, which comes out at −4.47 eV, so neither is given as a value."]}, "run_times": {"this_property": ["Our DFT code, r²SCAN+rVV10 single point with density of states (20 atoms, 80 k-points, 441-point k-mesh for the density of states, spin-polarised): 4.2 min on 16 vCPUs (Intel Xeon)."]}}